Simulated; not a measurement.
{"formula": "BiMgO2F", "space_group": "P4mm", "property": "Seebeck coefficient against doping and temperature", "of": {"carriers": "electrons"}, "method": {"name": "Boltzmann equation at a constant relaxation time, on r²SCAN's bands with spin–orbit coupling", "program": "The DFT code and BoltzTraP2 26.3.1", "known_error": "In our only tests with gaps over 1 eV in r²SCAN, on three oxides and TiCoSb, whose gaps reach 2.2 eV, it fell short of all 14 measured coefficients, typically by a third."}, "notes": ["BoltzTraP2 interpolated the bands from 464 k-points that symmetry leaves distinct, and misses further points near the edges by about 1 meV.", "Each mass is that of one parabolic band with as many electrons and the same conductivity or Seebeck coefficient.", "The values without an axis are for grains of all orientations side by side.", "While one sign of carrier conducts, the coefficient depends on how the relaxation time changes with energy, and not on its length. The second set of values has scattering in proportion to the density of states, which in doped crystals missed measurements by more, nearly always falling short, and sometimes had the wrong sign.", "The highest power factor is sought among the dopings of 10¹⁷ to 10²¹ per cm³ that give the coefficient the carriers' own sign, and leave the Fermi level within 0.5 eV of the gap.", "Doping only moves the Fermi level in the static crystal's bands, which is crude at 10²¹ per cm³. Phonon drag and polarons are left out, and whether the crystal can be so doped or so heated isn't calculated.", "The remaining notes are on the crystal's structure and ground state.", "With spin–orbit coupling a gap in r²SCAN is usually too narrow, so it needn't be nearer the real one than the gap without."], "caution": "Some of these results are doubtful; see the notes after them.", "values": {"net_doping_per_cm3": [1e+18, 1e+19, 1e+20, 1e+21], "seebeck_coefficient_microvolt_per_K": {"300 K": [-413, -218, -64, null], "600 K": [-492, -295, -116, null], "900 K": [-540, -342, -156, null]}, "seebeck_coefficient_with_scattering_by_density_of_states_microvolt_per_K": {"300 K": [-395, -199, -44, null], "600 K": [-461, -264, -85, null], "900 K": [-501, -304, -118, null]}, "seebeck_coefficient_by_axis_microvolt_per_K": {"a": {"300 K": [-419, -224, -67, null], "600 K": [-499, -302, -121, null], "900 K": [-547, -349, -161, null]}, "c": {"300 K": [-402, -207, -57, null], "600 K": [-477, -280, -105, null], "900 K": [-524, -327, -143, null]}}, "conductivity_over_relaxation_time_1e18_per_ohm_m_s": {"300 K": [0.047, 0.48, 5.4, null], "600 K": [0.051, 0.51, 5.4, null], "900 K": [0.052, 0.52, 5.4, null]}, "conductivity_over_relaxation_time_by_axis_1e18_per_ohm_m_s": {"a": {"300 K": [0.046, 0.47, 5.7, null], "600 K": [0.052, 0.52, 5.8, null], "900 K": [0.055, 0.55, 5.8, null]}, "c": {"300 K": [0.051, 0.5, 4.7, null], "600 K": [0.049, 0.48, 4.6, null], "900 K": [0.047, 0.46, 4.4, null]}}, "fermi_level_above_the_conduction_band_bottom_eV": {"300 K": [-0.07, 0.0, 0.15, null], "600 K": [-0.18, -0.05, 0.14, null], "900 K": [-0.3, -0.12, 0.12, null]}, "conductivity_mass_in_electron_masses": {"300 K": [0.59, 0.59, 0.52, null], "600 K": [0.56, 0.55, 0.52, null], "900 K": [0.54, 0.54, 0.52, null]}, "seebeck_mass_in_electron_masses": {"300 K": [0.54, 0.52, 0.47, null], "600 K": [0.49, 0.49, 0.47, null], "900 K": [0.48, 0.48, 0.46, null]}, "highest_power_factor_over_relaxation_time_1e10_W_per_m_K2_s": {"300 K": 2.6, "600 K": 7.3, "900 K": 13}, "doping_at_that_power_factor_per_cm3": {"300 K": 3e+19, "600 K": 8e+19, "900 K": 1e+20}, "seebeck_coefficient_at_that_power_factor_microvolt_per_K": {"300 K": -140, "600 K": -131, "900 K": -135}, "gap_of_these_bands_eV": 2.5}, "structure": {"cell": {"a": 3.836, "c": 4.833}, "sites": [["Bi", "1a", 0, 0, 0], ["Mg", "1b", 0.5, 0.5, 0.3704], ["O", "2c", 0.5, 0, 0.236], ["F", "1b", 0.5, 0.5, 0.7643]], "relaxed_in": "r²SCAN", "starting_structure": "a calculated one from the Open Quantum Materials Database"}, "ground_state": {"method": "r²SCAN", "program": "dft", "energy_above_hull_meV_per_atom": 2, "magnetic_order": "none"}, "notes_on_the_results": {"notes": ["The bands have a gap of 2.50 eV, against a gap of 2.75 eV without spin–orbit coupling.", "Within 0.3 eV of their bottom, the conduction bands have minima at a point near k = (0.03, 0.01, 0.5) (one valley, in one spin–orbit branch). Here k is in the reciprocal axes of the conventional cell. Valleys with a barrier of under 15 meV between them count as one. Where the coupling parts the spins, a valley that is named for a point may lie beside it.", "A null Seebeck coefficient at one doping is where the Fermi level would lie over 0.5 eV beyond the gap, which wasn't calculated.", "The remaining notes are on the crystal's structure and ground state.", "Without spin–orbit coupling, a wide gap in r²SCAN of an oxide of Bi is typically within about 10% of the measured edge of absorption."]}, "run_times": {"this_property": ["r²SCAN+SOC single point with band energies, 2 runs (5 atoms, 150 k-points): 9 s (bands at 11 k-points) and 15 s (bands at 60 k-points) on 4 vCPUs (Intel Xeon).", "r²SCAN+SOC single point with band energies, 2 runs (5 atoms, 150 k-points): 7 s (bands at 242 k-points) and 7 s (bands at 191 k-points) on 16 vCPUs (AMD EPYC).", "BoltzTraP2, band interpolation and Boltzmann transport (5 atoms, 10 bands, 464 irreducible k-points): 30 s on 4 vCPUs (Intel Xeon).", "BoltzTraP2, band interpolation and search for valleys (5 atoms, 10 bands, 464 irreducible k-points): 26 s on 4 vCPUs (Intel Xeon).", "Together these used 9.1 vCPU-minutes."]}}